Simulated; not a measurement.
{"formula": "LaFeTeO6", "space_group": "P-31c", "property": "effective masses", "method": {"name": "r²SCAN+U without spin–orbit coupling or phonons, as the bare bands' conductivity masses, averaged over each edge's carriers at 300 K", "program": "The DFT code and BoltzTraP2 26.3.1"}, "notes": ["A carrier's mass is the harmonic mean over directions.", "The distance to the next band is the least at one k-point, among the states within 0.1 eV of the edge.", "The masses are averaged over magnetic domains.", "The moments are held in their order, which a real crystal may have lost at 300 K. Another order, even of nearly the same energy, can halve or double a heavy mass.", "Values are capped at 50 mₑ. A heavier mass is only rough, and the interpolation's noise can make it far too light.", "These masses can depend strongly on the U, and with the same U two codes differed by a quarter in one of our tests. Real carriers in such a crystal may hop as small polarons, which are left out.", "The remaining notes are on the crystal's structure and ground state.", "In our tests on oxides, the gap in r²SCAN with a U missed measured ones by 0.5 eV on average, and was about as often too wide as too narrow.", "r²SCAN+U can choose the wrong magnetic order, or give one to a crystal that really has none."], "caution": "Some of these results are doubtful; see the notes after them.", "values": {"electron_mass_mₑ": 11, "electron_masses_by_direction_mₑ": {"in the ab plane": 7.5, "along c": "over 50"}, "electron_density_of_states_mass_mₑ": 10, "effective_density_of_conduction_states_at_300_K_per_cm3": 8.2e+20, "distance_to_the_next_conduction_band_of_its_spin_eV": 0.0, "hole_mass_mₑ": 6.9, "hole_masses_by_direction_mₑ": {"in the ab plane": 6.6, "along c": 7.6}, "hole_density_of_states_mass_mₑ": 10, "effective_density_of_valence_states_at_300_K_per_cm3": 8e+20, "distance_to_the_next_valence_band_of_its_spin_eV": 0.0}, "structure": {"cell": {"a": 5.22, "c": 10.386}, "sites": [["La", "2b", 0, 0, 0], ["Fe", "2c", "1/3", "2/3", 0.25], ["Te", "2d", "2/3", "1/3", 0.25], ["O", "12i", 0.0143, 0.379, 0.6451]], "relaxed_in": "r²SCAN+U (U = 2.5 eV on Fe)", "starting_structure": "a calculated one from the Materials Project"}, "ground_state": {"method": "r²SCAN+U", "program": "dft", "energy_above_hull_meV_per_atom": 0, "magnetic_order": "antiferromagnetic"}, "notes_on_the_results": {"notes": ["Electrons: 7.50 mₑ in the ab plane and 54 along c, with a harmonic mean of 10.5. Their density-of-states mass, with all bands and valleys, is 10.2 mₑ. At the edge's own wavevector, the next band of its spin lies 0.02 eV higher. Among the states within 0.1 eV of the edge, that vertical distance falls to zero.", "The magnetic cell is twice as large as the crystal's primitive cell. That folds the bands, so the next band can be the same one, brought from another wavevector."], "on_the_method": {"known_error": "We have no test on magnets or on bands as narrow as its electrons' and holes', whose masses depend strongly on the functional and the U, and whose real carriers often hop as small polarons."}}, "run_times": {"this_property": ["r²SCAN+U single point with band energies, 6 runs (36 atoms, 96 k-points, spin-polarised): from 53 s (bands at 1 k-point) to 6.3 min (bands at 320 k-points) on 16 vCPUs, summing to 22 min.", "BoltzTraP2, band interpolation and Boltzmann transport (36 atoms, 20 bands, 421 irreducible k-points): 4 s on 4 vCPUs (AMD EPYC).", "Together these used 5.9 vCPU-hours."]}}